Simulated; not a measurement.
{"property": "hyperfine couplings of a paramagnetic defect, as ESR and ENDOR would see them", "host": "wurtzite ZnO", "formula": "ZnO", "defect": "C on a site of O", "symbol": "C_O", "charge": 0, "spin_S": "1", "method": "Every coupling is calculated by DFT, and not measured, in the plane-wave PAW program VASP 6.6.1 (a patched build), with the tensors as in Szász, Hornos, Marsman and Gali (Phys. Rev. B 88, 075202). Each is under its method's name: the screened hybrid HSE06; DD-PBE0, an unscreened hybrid with a share of 1/ε∞ = 0.229 of exact exchange (with ε∞ from r²SCAN in our DFT code); the meta-GGA r²SCAN; or the GGA PBEsol. With less exact exchange a trapped carrier tends to spread further. The cell has 140 sites, on r²SCAN's lattice from our DFT code, with one mean-value k-point, a cutoff of 400 eV and the PAW files C, O and Zn_GW. The starting structure and the spin came from an earlier search over sites, shapes and spins, in r²SCAN and HSE06 in our DFT code. HSE06 relaxed it at that spin, aiming at forces under 0.05 eV/Å. Each method was then made self-consistent at that one structure and spin, from HSE06's orbitals. To show the one k-point's error, which is probably smaller in the hybrids, PBEsol was also run on a 2×2×2 Monkhorst–Pack mesh. The contact term includes VASP's perturbative term for the core's polarisation at C and O, which VASP finds with a GGA's potential in every method. It leaves out the frozen core's polarisation at Zn. No zero-field splitting is given, since this method can't give one for spins on heavier atoms or on separate anions. The calculation is scalar-relativistic, with no spin–orbit coupling, and so has no g shift and no orbital term. It has no vibrations either. Nuclear spins, moments and abundances are from EasySpin's table, after Stone (IAEA INDC(NDS)-0658 and 0650). For Zn the quadrupole moment is from Stone's later table (INDC(NDS)-0833).", "lab_check": "For nuclei other than transition-metal guests' own, the method passed its check against 73 measured couplings of 45 centres: HSE06's median error in a coupling's size was 7%, with 65 within 30%. DD-PBE0's was 7%, r²SCAN's 10% and PBEsol's 19%. HSE06's median error in 16 measured quadrupole couplings' sizes was 8%, and 58 of 71 centres had the point group of their source's model. Signs weren't checked, and many of the measured values were read from abstracts or from others' tables. Another 8 measured centres have no finished calculation.", "known_error": "In tests in HSE06 on a few centres, the largest coupling of the atom with the most spin changed by up to 7% in a cell twice as large (5 centres, in SiC, AlN, Si₃N₄ and HfO₂), by up to 3% with a higher cutoff and finer grids (9 centres), and by under 1% when relaxed further (10). In the first two of those tests, weaker couplings changed by up to 11% and 6%. All of those were at the Γ point. For five more centres in smaller cells of InGaZnO₄, In₂O₃ and ZnO, three of them at a mean-value point, the higher cutoff and finer grids changed none by over 4%. In narrower gaps the spin reaches further, and the errors are larger: for Se⁺ in Si, in PBEsol, 512 sites on a mesh changed the nearest Si's coupling by about 20%, and a weaker one by over a factor of two. Each PAW file was tested on a few small radicals or free ions, against all-electron X2C in PySCF in the same functional, with the coupling's operator by our own code. Each isotope below has VASP's error in a for the worst test with s-like spin, and for the worst with pure p or d spin, whose a comes from polarisation alone, where there was such a test. Those errors are percentages of the all-electron HSE06 value, and a positive one lies on the side away from zero. With p or d spin, much of r²SCAN's and PBEsol's difference from HSE06 in a is this error in the core's treatment, so b and the atoms' spins compare the functionals more fairly. The field gradients weren't tested in that way. Quadrupole couplings of B, Zn, Ga, Ge and In may be somewhat off. Searching 47 defects again, with three times the random moves, found a state that was over 0.1 eV lower at 5 of their 154 stable charges (3%), all in oxides.", "definitions": "Couplings are for H = S·A·I, with the state's whole spin S, and include the sign of the isotope's magnetic moment. The isotropic part a is the contact term. The axial part b is half of the dipolar principal value of largest size, so an axial tensor has a + 2b along its axis and a − b across it. At g = 2, 28.0 MHz splits a line by 1 mT. Vzz is the electric field gradient's principal value of largest size, and η is |Vxx − Vyy|/|Vzz|. In the methods other than HSE06, b and Vzz are from the principal values whose axes lie nearest to HSE06's. An atom's spin is the net spin, in electrons, of all the space that is nearer to it than to any other atom, so a vacancy's is shared among its neighbours. The parts by angular momentum are those within its PAW sphere, which misses much of a diffuse orbital and can take in some of a neighbour's. Places are in Å from the defect's middle. They and the axes are in the Cartesian frame of the primitive cell below. A small v is a vacancy.", "structure_in_HSE06": {"in_words": "One C lies on a 4-fold site of O, with 4 Zn at 2.01 to 2.05 Å.", "atoms_as_element_x_y_z_spin": ["C 0.00 0.00 0.00 1.28", "Zn 1.58 -1.04 0.69 0.08", "Zn -0.02 1.95 0.52 0.09", "Zn -1.62 -1.03 0.69 0.10", "Zn -0.02 0.11 -2.04 0.10"]}, "spin_on_all_atoms_by_element": {"HSE06": {"C": 1.28, "O": 0.33, "Zn": 0.39}, "DD-PBE0": {"C": 1.27, "O": 0.34, "Zn": 0.39}, "r²SCAN": {"C": 1.2, "O": 0.39, "Zn": 0.41}, "PBEsol": {"C": 1.08, "O": 0.46, "Zn": 0.46}, "PBEsol on the mesh": {"C": 1.08, "O": 0.47, "Zn": 0.46}}, "isotopes": {"¹³C": {"I": "1/2", "γ/2π_MHz/T": 10.708, "natural_abundance_percent": 1.07, "tests_on_radicals": {"with s-like spin": {"all_electron_a_in_HSE06_MHz": 288, "VASP's_error_percent": {"HSE06": 1, "r²SCAN": 9, "PBEsol": 5}}, "with pure p spin": {"all_electron_a_in_HSE06_MHz": 83.2, "VASP's_error_percent": {"HSE06": 5, "r²SCAN": 40, "PBEsol": 19}}, "VASP's_error_in_b_in_HSE06_percent": 3}}, "⁶⁷Zn": {"I": "5/2", "γ/2π_MHz/T": 2.669, "Q_barn": 0.122, "natural_abundance_percent": 4.1, "tests_on_radicals": {"with s-like spin": {"all_electron_a_in_HSE06_MHz": 577, "VASP's_error_percent": {"HSE06": -2, "r²SCAN": -1, "PBEsol": 0}}, "VASP's_error_in_b_in_HSE06_percent": 3}}, "¹⁷O": {"I": "5/2", "γ/2π_MHz/T": -5.774, "Q_barn": -0.0256, "natural_abundance_percent": 0.038, "tests_on_radicals": {"with s-like spin": {"all_electron_a_in_HSE06_MHz": -275, "VASP's_error_percent": {"HSE06": 3, "r²SCAN": 15, "PBEsol": 6}}, "with pure p spin": {"all_electron_a_in_HSE06_MHz": -58.8, "VASP's_error_percent": {"HSE06": 5, "r²SCAN": 69, "PBEsol": 19}}, "VASP's_error_in_b_in_HSE06_percent": 2}}}, "about_the_shells": "No symmetry was imposed on the runs. The approximate point group has those of the crystal's operations that keep the nearby atoms within 0.07 Å (0.2 Å in a flexible network, if its bonds match), and the main spins and their couplings within 15%, in HSE06 or on a mesh if one was run. Spins and tensors are averaged over it, since the supercell and its k-point often have less symmetry than the defect. Where they split like nuclei by more than that, the group found is too low. A shell is the nuclei of one element that lie about as far from the defect's middle and whose principal values match within about 5% of the largest, by symmetry or by chance. Its values are their mean, and its place, neighbours and axis are those of one of them. Only the defect's own atoms, those with the most spin and the most strongly coupled are given, and none that lies nearly as close to the defect's image in the next cell. The values are for one frozen structure, whose spin can be gathered on fewer atoms than ESR finds. A real centre that hops or tunnels between like distortions shows their average, and one on another of the host's sites may differ.", "shells": [{"nucleus": "¹³C", "count": 1, "role": "the defect's own and the one with the most spin in HSE06", "place_Å": "0.00 0.00 0.00", "neighbours": "4 Zn at 2.01 to 2.05 Å", "spin_on_each_atom": {"HSE06": 1.28, "DD-PBE0": 1.27, "r²SCAN": 1.198, "PBEsol": 1.077, "PBEsol on the mesh": 1.077}, "spin_in_its_sphere_in_HSE06": {"s": 0.032, "p": 0.662}, "isotropic_a_MHz": {"HSE06": 31.1, "DD-PBE0": 31.0, "r²SCAN": 90.0, "PBEsol": 38.2, "PBEsol on the mesh": 38.1}, "core's_part_of_a_in_HSE06_MHz": -69.1, "axial_b_MHz": {"HSE06": -29.4, "DD-PBE0": -29.2, "r²SCAN": -28.1, "PBEsol": -23.7, "PBEsol on the mesh": -23.6}, "principal_values_in_HSE06_MHz": [60.6, 60.3, -27.6], "axis_of_b_in_HSE06": "-0.10 0.84 -0.54"}, {"nucleus": "⁶⁷Zn", "count": 1, "place_Å": "-1.62 -1.03 0.69", "from_the_nearest_atom_with_the_most_spin_Å": 2.04, "neighbours": "3 O at 1.95 to 1.99 Å and 1 C at 2.04 Å", "spin_on_each_atom": {"HSE06": 0.104, "DD-PBE0": 0.105, "r²SCAN": 0.106, "PBEsol": 0.115, "PBEsol on the mesh": 0.108}, "spin_in_its_sphere_in_HSE06": {"s": 0.016, "p": 0.04, "d": 0.039}, "isotropic_a_MHz": {"HSE06": 30.7, "DD-PBE0": 30.5, "r²SCAN": 25.8, "PBEsol": 30.1, "PBEsol on the mesh": 25.7}, "axial_b_MHz": {"HSE06": 5.86, "DD-PBE0": 5.89, "r²SCAN": 6.08, "PBEsol": 6.25, "PBEsol on the mesh": 5.82}, "principal_values_in_HSE06_MHz": [42.5, 25.6, 24.2], "axis_of_b_in_HSE06": "0.70 0.59 -0.40", "quadrupole_coupling_eQVzz/h_MHz": {"HSE06": 6.35, "DD-PBE0": 6.38, "r²SCAN": 6.74, "PBEsol": 7.29, "PBEsol on the mesh": 6.37}, "η_in_HSE06": 0.81}, {"nucleus": "⁶⁷Zn", "count": 1, "place_Å": "-0.02 0.11 -2.04", "from_the_nearest_atom_with_the_most_spin_Å": 2.05, "neighbours": "3 O at 1.96 to 1.98 Å and 1 C at 2.05 Å", "spin_on_each_atom": {"HSE06": 0.095, "DD-PBE0": 0.096, "r²SCAN": 0.096, "PBEsol": 0.101, "PBEsol on the mesh": 0.103}, "spin_in_its_sphere_in_HSE06": {"s": 0.013, "p": 0.035, "d": 0.037}, "isotropic_a_MHz": {"HSE06": 24.4, "DD-PBE0": 24.3, "r²SCAN": 18.8, "PBEsol": 20.9, "PBEsol on the mesh": 22.5}, "axial_b_MHz": {"HSE06": 5.25, "DD-PBE0": 5.29, "r²SCAN": 5.33, "PBEsol": 5.28, "PBEsol on the mesh": 5.39}, "principal_values_in_HSE06_MHz": [34.9, 20.1, 18.3], "axis_of_b_in_HSE06": "0.03 -0.14 0.99", "quadrupole_coupling_eQVzz/h_MHz": {"HSE06": -7.57, "DD-PBE0": -7.62, "r²SCAN": -7.8, "PBEsol": -7.99, "PBEsol on the mesh": -8.15}, "η_in_HSE06": 0.38}, {"nucleus": "⁶⁷Zn", "count": 1, "place_Å": "-0.02 1.95 0.52", "from_the_nearest_atom_with_the_most_spin_Å": 2.01, "neighbours": "3 O at 1.96 to 2.01 Å and 1 C at 2.01 Å", "spin_on_each_atom": {"HSE06": 0.089, "DD-PBE0": 0.09, "r²SCAN": 0.092, "PBEsol": 0.102, "PBEsol on the mesh": 0.099}, "spin_in_its_sphere_in_HSE06": {"s": 0.012, "p": 0.03, "d": 0.039}, "isotropic_a_MHz": {"HSE06": 22.9, "DD-PBE0": 22.9, "r²SCAN": 19.3, "PBEsol": 23.9, "PBEsol on the mesh": 22.0}, "axial_b_MHz": {"HSE06": 4.91, "DD-PBE0": 4.94, "r²SCAN": 5.13, "PBEsol": 5.32, "PBEsol on the mesh": 5.13}, "principal_values_in_HSE06_MHz": [32.7, 18.8, 17.2], "axis_of_b_in_HSE06": "-0.02 1.00 0.08", "quadrupole_coupling_eQVzz/h_MHz": {"HSE06": 4.86, "DD-PBE0": 4.84, "r²SCAN": 4.43, "PBEsol": 3.84, "PBEsol on the mesh": 4.13}, "η_in_HSE06": 0.74}, {"nucleus": "⁶⁷Zn", "count": 1, "place_Å": "1.58 -1.04 0.69", "from_the_nearest_atom_with_the_most_spin_Å": 2.01, "neighbours": "3 O at 1.96 to 2.00 Å and 1 C at 2.01 Å", "spin_on_each_atom": {"HSE06": 0.084, "DD-PBE0": 0.084, "r²SCAN": 0.084, "PBEsol": 0.088, "PBEsol on the mesh": 0.095}, "spin_in_its_sphere_in_HSE06": {"s": 0.01, "p": 0.028, "d": 0.038}, "isotropic_a_MHz": {"HSE06": 19.1, "DD-PBE0": 19.1, "r²SCAN": 12.9, "PBEsol": 13.6, "PBEsol on the mesh": 18.0}, "axial_b_MHz": {"HSE06": 4.74, "DD-PBE0": 4.79, "r²SCAN": 4.81, "PBEsol": 4.67, "PBEsol on the mesh": 5.15}, "principal_values_in_HSE06_MHz": [28.6, 14.9, 13.8], "axis_of_b_in_HSE06": "0.65 -0.63 0.42", "quadrupole_coupling_eQVzz/h_MHz": {"HSE06": 4.87, "DD-PBE0": 4.85, "r²SCAN": 4.82, "PBEsol": 4.62, "PBEsol on the mesh": 4.17}, "η_in_HSE06": 0.41}, {"nucleus": "¹⁷O", "count": 1, "place_Å": "-0.02 1.87 2.53", "from_the_nearest_atom_with_the_most_spin_Å": 3.15, "neighbours": "4 Zn at 1.98 to 2.01 Å", "spin_on_each_atom": {"HSE06": 0.047, "DD-PBE0": 0.048, "r²SCAN": 0.052, "PBEsol": 0.057, "PBEsol on the mesh": 0.056}, "spin_in_its_sphere_in_HSE06": {"s": 0.003, "p": 0.04}, "isotropic_a_MHz": {"HSE06": -12.5, "DD-PBE0": -12.4, "r²SCAN": -13.4, "PBEsol": -11.9, "PBEsol on the mesh": -11.9}, "core's_part_of_a_in_HSE06_MHz": 3.25, "axial_b_MHz": {"HSE06": -3.99, "DD-PBE0": -4.02, "r²SCAN": -4.35, "PBEsol": -4.51, "PBEsol on the mesh": -4.42}, "principal_values_in_HSE06_MHz": [-20.5, -8.64, -8.46], "axis_of_b_in_HSE06": "-0.01 0.54 0.84", "quadrupole_coupling_eQVzz/h_MHz": {"HSE06": -0.27, "DD-PBE0": -0.27, "r²SCAN": -0.3, "PBEsol": -0.36, "PBEsol on the mesh": -0.37}, "η_in_HSE06": 0.9}, {"nucleus": "¹⁷O", "count": 2, "place_Å": "3.18 -0.04 0.02", "from_the_nearest_atom_with_the_most_spin_Å": 3.18, "neighbours": "4 Zn at 1.97 to 2.00 Å", "spin_on_each_atom": {"HSE06": 0.042, "DD-PBE0": 0.042, "r²SCAN": 0.046, "PBEsol": 0.049, "PBEsol on the mesh": 0.052}, "spin_in_its_sphere_in_HSE06": {"s": 0.003, "p": 0.035}, "isotropic_a_MHz": {"HSE06": -10.6, "DD-PBE0": -10.4, "r²SCAN": -11.4, "PBEsol": -9.87, "PBEsol on the mesh": -9.69}, "core's_part_of_a_in_HSE06_MHz": 2.85, "axial_b_MHz": {"HSE06": -3.53, "DD-PBE0": -3.57, "r²SCAN": -3.85, "PBEsol": -3.93, "PBEsol on the mesh": -4.18}, "principal_values_in_HSE06_MHz": [-17.6, -7.1, -6.97], "axis_of_b_in_HSE06": "0.99 0.08 -0.08", "quadrupole_coupling_eQVzz/h_MHz": {"HSE06": 0.41, "DD-PBE0": 0.41, "r²SCAN": 0.43, "PBEsol": 0.48, "PBEsol on the mesh": 0.49}, "η_in_HSE06": 0.93}, {"nucleus": "¹⁷O", "count": 1, "place_Å": "1.57 -0.91 -2.62", "from_the_nearest_atom_with_the_most_spin_Å": 3.19, "neighbours": "4 Zn at 1.97 to 1.98 Å", "spin_on_each_atom": {"HSE06": 0.042, "DD-PBE0": 0.043, "r²SCAN": 0.047, "PBEsol": 0.052, "PBEsol on the mesh": 0.05}, "spin_in_its_sphere_in_HSE06": {"s": 0.002, "p": 0.036}, "isotropic_a_MHz": {"HSE06": -9.12, "DD-PBE0": -8.93, "r²SCAN": -9.64, "PBEsol": -7.9, "PBEsol on the mesh": -8.18}, "core's_part_of_a_in_HSE06_MHz": 2.96, "axial_b_MHz": {"HSE06": -3.7, "DD-PBE0": -3.74, "r²SCAN": -4.09, "PBEsol": -4.28, "PBEsol on the mesh": -4.13}, "principal_values_in_HSE06_MHz": [-16.5, -5.48, -5.38], "axis_of_b_in_HSE06": "-0.58 0.31 0.76", "quadrupole_coupling_eQVzz/h_MHz": {"HSE06": -0.45, "DD-PBE0": -0.45, "r²SCAN": -0.46, "PBEsol": -0.48, "PBEsol on the mesh": -0.5}, "η_in_HSE06": 0.68}], "agreement_between_methods": {"about": "Each is against HSE06. The overlap is 1 − Σ|s − s′|/Σ(|s| + |s′|) over all atoms, and is 1 where their spins are the same. The counts and the mean are over the shells above that have a principal value of 5 MHz or more in HSE06, and the mean is of the changes' sizes, in the principal value whose axis lies nearest to that of HSE06's largest. DD-PBE0 has nearly HSE06's share of exact exchange in this host, so their agreement is little test.", "DD-PBE0": {"overlap_of_the_atoms'_spins": 1.0, "shells_with_the_same_sign_of_a": "8 of 8", "same_strongest_shell": true, "mean_change_in_the_largest_principal_value_percent": 0}, "r²SCAN": {"overlap_of_the_atoms'_spins": 0.96, "shells_with_the_same_sign_of_a": "8 of 8", "same_strongest_shell": true, "mean_change_in_the_largest_principal_value_percent": 22}, "PBEsol": {"overlap_of_the_atoms'_spins": 0.9, "shells_with_the_same_sign_of_a": "8 of 8", "same_strongest_shell": true, "mean_change_in_the_largest_principal_value_percent": 5}}, "host_crystal": {"space_group": "P6_3mc", "primitive_cell_Å": ["3.2354 0.0000 0.0000", "-1.6177 2.8020 0.0000", "0.0000 0.0000 5.2115"], "supercell_matrix": [[2, 4, -1], [1, -3, -1], [-4, -3, -1]], "nearest_image_Å": 12.4}, "run_times": ["a rough start in PBEsol or PBEsol+U, an HSE06 relaxation, and the couplings in HSE06 and then in the three other methods, and in PBEsol on a mesh, in VASP (140 atoms): 7,800 s on 32 vCPUs (AMD EPYC)."]}